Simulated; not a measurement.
{"formula": "Na2Sr(CO3)2", "space_group": "R-3", "property": "refractive index and optical absorption", "method": {"name": "r²SCAN by independent particles, moved to HSE06's gap, without excitons, local fields, phonons or spin–orbit coupling", "program": "dft", "known_error": "In our tests on 54 crystals with direct gaps over 1.2 eV, it missed the refractive index measured below the gap by 3% on average, while Abbe numbers were about a quarter too high, and absorption near the edge was often only half the measured."}, "notes": ["Local fields, which are strong in a molecule or a molecular ion, would lower the index most along its bonds, and can halve the birefringence, though they hardly changed a carbonate's.", "The onsets share the error of HSE06's gap. In our tests on 19 crystals other than halides to which it gave over 6 eV, HSE06 missed the measured gap, mostly an edge of absorption, by 0.65 eV on average, and was usually too narrow.", "Coordinates of k are in the reciprocal axes of the conventional cell.", "The remaining notes are on the crystal's structure and ground state.", "The gap in r²SCAN is typically 20 to 30% too narrow, by our tests."], "values": {"refractive_index_at_long_wavelengths": 1.55, "electronic_permittivity": 2.41, "refractive_index_at_589_nm": 1.56, "refractive_index_at_589_nm_by_polarisation": {"across c": 1.61, "along c": 1.47}, "birefringence_at_long_wavelengths": 0.129, "birefringence_at_589_nm": 0.135, "abbe_number": 65, "onset_of_direct_absorption_at_1_per_μm_eV": 7.01, "onset_above_band_gap_eV": 0.88, "onset_of_direct_absorption_at_10_per_μm_eV": 8.16, "direct_absorption_at_589_nm_per_μm": 0, "efficiency_of_an_ideal_solar_cell_0.5_μm_thick_by_direct_absorption_percent": 0.0}, "structure": {"cell": {"a": 5.106, "c": 18.775}, "sites": [["Na", "6c", 0, 0, 0.1847], ["Sr", "3a", 0, 0, 0], ["C", "6c", 0, 0, 0.4232], ["O", "18f", 0.0327, 0.2673, 0.5768]], "relaxed_in": "r²SCAN", "starting_structure": "a calculated one, made by putting other elements into a structure from the Materials Project or the Crystallography Open Database and relaxing it with the learned potential PET-OMat"}, "ground_state": {"method": "r²SCAN", "program": "dft", "energy_above_hull_meV_per_atom": 37, "magnetic_order": "none"}, "notes_on_the_results": {"notes": ["Every transition is moved up by 1.24 eV, which makes the least direct gap 6.56 eV, as in HSE06. The band gap in HSE06 is 6.14 eV, and without phonons nothing is absorbed between the two.", "The transition across r²SCAN's least direct gap, at a point near k = (0, 0.03, 0.15), is weak: its Kane energy 2|p|²/m is 0.03 eV, as a mean over polarisations (0.00 across c and 0.08 along c). The first transition at that point whose mean Kane energy is 1 eV or more lies 0.98 eV higher.", "Direct absorption that is under 1 per μm, but can still matter in a thick piece, begins at the least direct gap of 6.56 eV.", "Some polarisation reaches 1 per μm at 7.00 eV, and at 7.09 eV all of them do, a spread of 0.10 eV. By axis, it is first reached at 7.00 eV across c and 7.09 eV along c.", "Up to 14 eV, the mean ε₂, smoothed by 0.1 eV, has peaks of 4.4 at 9.1 eV, 1.5 at 10.7 eV and 1.8 at 13.2 eV."]}, "run_times": {"this_property": ["HSE06 single point with band energies (11 atoms, 49 k-points, bands at 4 k-points): 5 s on 16 vCPUs (AMD EPYC).", "r²SCAN single point with independent-particle optics (11 atoms, 196 k-points, 73 bands, k·p interpolation between the k-points): 58 s on 4 vCPUs (Intel Xeon).", "r²SCAN single point with independent-particle optics (11 atoms, 196 k-points, 1 k-point for the optics, 26 empty bands): 15 s on 4 vCPUs (Intel Xeon).", "Together these used 6.2 vCPU-minutes."]}}